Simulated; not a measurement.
{"formula": "KScCu2P2", "space_group": "P-3m1", "property": "optical response and colour of a metal", "method": {"name": "r²SCAN", "program": "dft", "known_error": "In our tests on 21 metals, its reflectance near 633 nm missed the measured one by 4 percentage points in the median, but by 19 to 28 in copper, TiN and AuAl₂, and in an earlier test by 38 in VN."}, "notes": ["The spectrum is that of independent particles, without local fields or spin–orbit coupling. The free electrons' damping isn't calculated, but taken as 0.1 eV. The transitions between bands are smeared by 0.1 eV, and their lifetimes, which would smooth peaks and dips, are left out.", "A reflectance is a flat surface's at normal incidence, and the colour is that of its mirror reflection in daylight. They and ε are means over polarisations. The film is free-standing and has that mean ε, and the sunlight is AM1.5G. The sphere is far smaller than the wavelength, and a value for a range is a mean over photon energy. The dip is the lowest clear local minimum from 390 to 750 nm, and its place is only rough.", "r²SCAN puts the filled d bands of Cu too high, so any transitions from them begin too low, in a true metal by some tenths of an eV.", "The lowest plasmon is taken as the first energy at which ε₁ rises through zero with an ε₂ under 2, or under 5 if that zero is sharp. The strongest peak of energy loss can lie far higher."], "structure": {"cell": {"a": 3.927, "c": 8.455}, "sites": [["K", "1a", 0, 0, 0], ["Sc", "1b", 0, 0, 0.5], ["Cu", "2d", "1/3", "2/3", 0.2989], ["P", "2d", "1/3", "2/3", 0.697]], "relaxed_in": "r²SCAN", "starting_structure": "a calculated one from the Alexandria database"}, "values": {"unscreened_plasma_energy_of_free_electrons_eV": 2.12, "least_unscreened_plasma_energy_over_polarisations_eV": 0.21, "polarisation_of_plasmon_and_onset": "across c", "lowest_plasmon_eV": 0.71, "interband_onset_eV": null, "width_of_clear_window_above_plasmon_eV": 0.44, "reflectance_percent": {"450 nm": 36, "550 nm": 45, "633 nm": 47, "650 nm": 45}, "permittivity_at_633_nm": {"ε1": 15, "ε2": 18}, "dip_in_reflectance": {"wavelength_nm": 480, "reflectance_percent": 34}, "interband_ε2": {"0.5 eV": 0.01, "0.75 eV": 0.07, "1 eV": 0.65, "1.25 eV": 1.6, "1.5 eV": 5.8, "2 eV": 19, "3 eV": 13, "5 eV": 5.9}, "colour_CIELAB": {"L*": 72, "a*": 2, "b*": 9, "C*": 9}, "sunlight_absorbed_by_an_opaque_piece_percent": 62, "daylight_through_a_10_nm_film_percent": 32, "width_of_hyperbolic_range_eV": 0.35, "absorption_of_a_small_sphere_in_water_um2_per_um3": {"400 to 700 nm": 12, "700 to 1350 nm": 1.5}, "mean_interband_ε2_from_800_to_2500_nm": 1.4}, "ground_state": {"method": "r²SCAN", "program": "dft", "energy_above_hull_meV_per_atom": 0, "magnetic_order": "none"}, "notes_on_the_results": {"notes": ["The free electrons' plasma energy is 2.12 eV (2.6 across c and 0.2 along c). The plasmon is given for light polarised across c, where the crystal conducts best. With the transitions between bands, the lowest plasmon lies at 0.71 eV, where that polarisation's ε₁ rises through zero and ε₂, with the free electrons' part, is 1.9. By axis, the lowest plasmons are: 0.71 eV across c and none under 8 eV (a zero at 5.92 eV is too damped) along c.", "Up to 8 eV, the mean ε₂ of the transitions between bands has local peaks of 19 at 2.0 eV and 13 at 3.0 eV. For light polarised across c, the ε₂ of the transitions between bands is already over 1 at 0.3 eV, the lowest energy that is looked at, so no onset is given. But it falls under 1 higher up. Counting only energies below 5 eV, it stays there longest from 0.40 eV, and that stretch ends at 1.15 eV. It stays under 1 from the plasmon up to 1.15 eV, which is a clear window of 0.44 eV.", "At 633 nm, by axis, ε is 16 + 23i across c and 14 + 6.4i along c. Depending on the polarisation, it reflects 51% across c and 37% along c, a contrast of 15 points by the unrounded values.", "Between 0.5 and 5 eV, a small sphere of it in water absorbs with its most prominent peak at 0.64 eV, where its cross-section for each volume is 18 μm² per μm³ and ε is −3.4 + 2.5i for the polarisation that absorbs most. By 5 eV that cross-section has risen further, to 60. The sphere's plasmon needs ε₁ near −3.5 and a small ε₂.", "From 0.3 eV, the lowest energy that is looked at, to 0.65 eV the crystal is hyperbolic: ε₁ is negative for one polarisation and positive for another, and in both larger in size than ε₂. The loss matters least at 0.44 eV, where ε is −24 + 7.7i across c and 10 + 0.05i along c. Its upper end is set by the negative ε₁, and just beyond it ε is −2.2 + 2.3i across c."]}, "run_times": {"this_property": ["r²SCAN single point with independent-particle optics (6 atoms, 605 k-points, 74 bands, k·p interpolation between the k-points): 48 s on 4 vCPUs (Intel Xeon)."]}}